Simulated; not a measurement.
{"formula": "Sc2MnInC", "space_group": "P4/mmm", "property": "optical response and colour of a metal", "method": {"name": "r²SCAN", "program": "dft", "known_error": "In our tests on 21 metals, its reflectance near 633 nm missed the measured one by 4 percentage points in the median, but by 19 to 28 in copper, TiN and AuAl₂, and in an earlier test by 38 in VN."}, "notes": ["The spectrum is that of independent particles, without local fields or spin–orbit coupling. The free electrons' damping isn't calculated, but taken as 0.1 eV. The transitions between bands are smeared by 0.1 eV, and their lifetimes, which would smooth peaks and dips, are left out.", "A reflectance is a flat surface's at normal incidence, and the colour is that of its mirror reflection in daylight. They and ε are means over polarisations. The film is free-standing and has that mean ε, and the sunlight is AM1.5G. The sphere is far smaller than the wavelength, and a value for a range is a mean over photon energy. The dip is the lowest clear local minimum from 390 to 750 nm, and its place is only rough.", "These are the figures of the magnetic order that is given, and can change much with that order. The plasma energy and colour can be far off if the moments are false.", "The lowest plasmon is taken as the first energy at which ε₁ rises through zero with an ε₂ under 2, or under 5 if that zero is sharp. The strongest peak of energy loss can lie far higher. Over 8 eV ε₁ often grazes zero, so the plasmon can be many eV wide, and another zero could have counted. Its energy hasn't been tested against measurement.", "The remaining notes are on the crystal's structure and ground state.", "r²SCAN can give a metal moments that are too large, or that the real one lacks, and can choose the wrong order."], "values": {"unscreened_plasma_energy_of_free_electrons_eV": 3.27, "least_unscreened_plasma_energy_over_polarisations_eV": 2.83, "polarisation_of_plasmon_and_onset": "across c", "lowest_plasmon_eV": 14.15, "interband_onset_eV": null, "reflectance_percent": {"450 nm": 44, "550 nm": 47, "633 nm": 49, "650 nm": 49}, "permittivity_at_633_nm": {"ε1": 4.5, "ε2": 18}, "dip_in_reflectance": {"wavelength_nm": 510, "reflectance_percent": 43}, "interband_ε2": {"0.5 eV": 9.6, "0.75 eV": 27, "1 eV": 19, "1.25 eV": 14, "1.5 eV": 14, "2 eV": 18, "3 eV": 15, "5 eV": 7.3}, "colour_CIELAB": {"L*": 74, "a*": 2, "b*": 2, "C*": 3}, "sunlight_absorbed_by_an_opaque_piece_percent": 52, "daylight_through_a_10_nm_film_percent": 28, "width_of_hyperbolic_range_eV": 0.0, "absorption_of_a_small_sphere_in_water_um2_per_um3": {"400 to 700 nm": 14, "700 to 1350 nm": 5.8}, "mean_interband_ε2_from_800_to_2500_nm": 18}, "structure": {"cell": {"a": 4.567, "c": 4.049}, "sites": [["Sc", "2e", 0, 0.5, 0.5], ["Mn", "1a", 0, 0, 0], ["In", "1c", 0.5, 0.5, 0], ["C", "1b", 0, 0, 0.5]], "relaxed_in": "r²SCAN", "starting_structure": "a calculated one from the Alexandria database"}, "ground_state": {"method": "r²SCAN", "program": "dft", "energy_above_hull_meV_per_atom": 0, "magnetic_order": "antiferromagnetic"}, "notes_on_the_results": {"notes": ["The free electrons' plasma energy is 3.27 eV (3.5 across c and 2.8 along c). The plasmon is given for light polarised across c, where the crystal conducts best. That polarisation's ε₁ first rises through zero at 0.59 eV, but with an ε₂ of 20 that is too damped to count as a plasmon. The lowest zero that is sharp, or has little loss, is the plasmon at 14.15 eV.", "Up to 8 eV, the mean ε₂ of the transitions between bands has local peaks of 28 at 0.8 eV and 20 at 1.8 eV. For light polarised across c, the ε₂ of the transitions between bands is already over 1 at 0.3 eV, the lowest energy that is looked at, so no onset is given. A clear window, in which it stays under 1 just above the plasmon, is looked for only where the plasmon lies under 5 eV.", "At 633 nm, depending on the polarisation, it reflects 48% across c and 50% along c, a contrast of 2 points.", "The absorption of a small sphere of it in water has no strong, clear peak between 0.5 and 5 eV, but rises to 62 μm² per μm³ by 5 eV. The sphere's plasmon needs ε₁ near −3.5 and a small ε₂.", "From 4.15 eV to 5.31 eV, ε₁ is negative for one polarisation and positive for another, and that is the widest of several such stretches. But to count as hyperbolic it has to be larger in size than ε₂ in both, and no such range is 0.05 eV wide. Within that stretch it comes nearest at 4.68 eV, where ε is −1.0 + 7.4i across c and 1.2 + 7.5i along c."]}, "run_times": {"this_property": ["r²SCAN single point with independent-particle optics (10 atoms, 512 k-points, 136 bands, k·p interpolation between the k-points, spin-polarised): 3.1 min on 4 vCPUs (Intel Xeon)."]}}